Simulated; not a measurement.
{"formula": "RbCu2RhCl8", "space_group": "P-3", "property": "effective masses", "method": {"name": "r²SCAN+rVV10 without spin–orbit coupling or phonons, as the bare bands' conductivity masses, averaged over each edge's carriers at 300 K", "program": "The DFT code and BoltzTraP2 26.3.1"}, "notes": ["A carrier's mass is the harmonic mean over directions.", "The distance to the next band is the least at one k-point, among the states within 0.1 eV of the edge.", "A density-of-states mass is that of one band with both spins which would hold as many carriers.", "The moments are held in their order, which a real crystal may have lost at 300 K. Another order, even of nearly the same energy, can halve or double a heavy mass.", "Coordinates of k are in the reciprocal axes of the conventional cell.", "The remaining notes are on the crystal's structure and ground state.", "r²SCAN binds monovalent Cu in halides too weakly against divalent Cu and the metal, by 0.3 to 0.5 eV for each Cu atom in our tests against measurement. So it makes the real CuCl, CuBr and CuI unstable, and halides with less Cu too stable.", "Without a U, the gap in r²SCAN+rVV10 of a compound with moments on an open d shell can be several times too narrow.", "r²SCAN+rVV10 can choose the wrong magnetic order, or give one to a crystal that really has none."], "caution": "Some of these results are doubtful; see the notes after them.", "structure": {"cell": {"a": 6.12, "c": 8.486}, "sites": [["Rb", "1a", 0, 0, 0], ["Cu", "2d", "1/3", "2/3", 0.2905], ["Rh", "1b", 0, 0, 0.5], ["Cl", "2d", "1/3", "2/3", 0.0343], ["Cl", "6g", 0.0291, 0.3251, 0.6603]], "relaxed_in": "r²SCAN+rVV10", "starting_structure": "a calculated one from the Alexandria database"}, "values": {"electron_mass_mₑ": 5.2, "electron_masses_by_direction_mₑ": {"in the ab plane": 5.7, "along c": 4.5}, "electron_density_of_states_mass_mₑ": 2.3, "effective_density_of_conduction_states_at_300_K_per_cm3": 9e+19, "conduction_bottom_at": "A", "distance_to_the_next_conduction_band_of_its_spin_eV": 0.09, "distance_to_the_conduction_bottom_of_the_other_spin_eV": 1.74, "hole_mass_mₑ": 3.2, "hole_masses_by_direction_mₑ": {"in the ab plane": 2.5, "along c": 6.5}, "hole_density_of_states_mass_mₑ": 6.1, "effective_density_of_valence_states_at_300_K_per_cm3": 3.8e+20, "valence_top_at": "near k = (0.3, −0.25, 0.19)", "distance_to_the_next_valence_band_of_its_spin_eV": 0.01, "distance_to_the_valence_top_of_the_other_spin_eV": 0.16}, "ground_state": {"method": "r²SCAN+rVV10", "program": "dft", "energy_above_hull_meV_per_atom": 80, "magnetic_order": "ferromagnetic", "kind_of_order_is_decided_in_this_method": false}, "notes_on_the_results": {"notes": ["HSE06 puts the conduction bottom at M, so the electrons' masses may differ from these.", "The gap of these bands, 0.19 eV, is well under HSE06's, 1.85, but HSE06 can overstate the gaps of such compounds, so either may be the nearer.", "The remaining notes are on the crystal's structure and ground state.", "The magnetic order is undecided, since the lowest states are too close to rank with confidence.", "The gap depends on the order: in r²SCAN+rVV10 and on the same k-points, another state, with opposed spins and no net moment, has a gap that is 0.08 eV wider."], "on_the_method": {"known_error": "We have no test on magnets or on bands as narrow as its electrons' and holes', whose masses depend strongly on the functional, and whose real carriers often hop as small polarons."}}, "run_times": {"this_property": ["r²SCAN+rVV10 single point with band energies, 7 runs (12 atoms, 144 k-points, spin-polarised): from 9 s (bands at 38 k-points) to 56 s (bands at 320 k-points) on 16 vCPUs, summing to 3.5 min.", "BoltzTraP2, band interpolation and Boltzmann transport (12 atoms, 11 bands, 678 irreducible k-points): 23 s on 4 vCPUs (Intel Xeon).", "Together these used 58 vCPU-minutes."]}}